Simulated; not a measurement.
{"formula": "LaAu3Ge", "space_group": "Cm", "property": "electric field gradients and quadrupole couplings", "method": {"name": "r²SCAN", "program": "dft", "known_error": "These runs use's own PAW data, which differ from the ground state's."}, "notes": ["The gradients are for atoms at rest. Vzz is the tensor's principal value of largest size. A coupling is the size of eQVzz/h, for the isotope's tabulated quadrupole moment Q (Stone, IAEA, INDC(NDS)-0833, 2021). A site's number counts its element's sites in the structure's order.", "Spin–orbit coupling is left out, which can move the gradients at and beside Au. In our tests it moved some heavy elements' by next to nothing, and Bi's in Bi₂Se₃ by over half."], "caution": "Some of these results are doubtful; see the notes after them.", "structure": {"cell": {"a": 6.564, "b": 6.557, "c": 6.027, "beta": 123.1}, "sites": [["La", "2a", 0, 0, 0], ["Au", "2a", 0.3724, 0, 0.7926], ["Au", "4b", 0.4962, 0.2218, 0.4816], ["Ge", "2a", 0.6748, 0, 0.2741]], "relaxed_in": "r²SCAN", "starting_structure": "a calculated one from the Alexandria database"}, "values": {"sites": {"La": {"Vzz_1e21_V_per_m2": -2.42, "asymmetry": 0.39, "isotope": "139La", "quadrupole_coupling_size_MHz": 12.0, "highest_NQR_line_MHz": 2.54}, "Au1": {"Vzz_1e21_V_per_m2": -10.5, "asymmetry": 0.22, "Vzz_axis": "towards a neighbouring Ge", "isotope": "197Au", "quadrupole_coupling_size_MHz": 140, "highest_NQR_line_MHz": 70.3}, "Au2": {"Vzz_1e21_V_per_m2": -13.9, "asymmetry": 0.3, "Vzz_axis": "at 18° to its shortest bond (to Ge)", "isotope": "197Au", "quadrupole_coupling_size_MHz": 184, "highest_NQR_line_MHz": 93.2}, "Ge": {"Vzz_1e21_V_per_m2": 2.14, "asymmetry": 0.57, "isotope": "73Ge", "quadrupole_coupling_size_MHz": 10.1, "highest_NQR_line_MHz": 1.65}}}, "ground_state": {"method": "r²SCAN", "program": "dft", "energy_above_hull_meV_per_atom": 34, "magnetic_order": "none"}, "notes_on_the_results": {"notes": ["By Löwdin's projections in the DFT code, Au1's d orbitals hold 9.65 electrons, and dxy + dx²−y² − (dxz + dyz)/2 − dz² is +0.03, with z along the axis of Vzz; Au2's d orbitals hold 9.64 electrons, and dxy + dx²−y² − (dxz + dyz)/2 − dz² is +0.06, with z along the axis of Vzz. These counts move charge from anions to cations, so they compare only between sites with like neighbours, and to about 0.03 electron. A positive imbalance makes Vzz more positive, but uneven p orbitals, which aren't counted, often outweigh it.", "The gradient at Au1 and Au2 is less sure than the known error says. Those of linear gold(I) were 11 to 38% too small, and those of square-planar gold(III) up to 1.9 mm/s off, most of all where the measured one is near zero.", "At La and Ge, a coarser mesh of k-points may change the gradient by up to a quarter, or by 0.04 × 10²¹ V/m² where it is small.", "The remaining notes are on the crystal's structure and ground state.", "The crystal's relaxation moved far from the starting structure."]}, "run_times": {"this_property": ["r²SCAN single point with electric field gradients (5 atoms, 3,888 k-points): 86 s on 16 vCPUs (Intel Xeon).", "r²SCAN single point with electric field gradients on a coarser k-mesh as a check (5 atoms, 1,800 k-points): 2.4 min on 4 vCPUs (Intel Xeon).", "r²SCAN single point (5 atoms, 864 k-points): 55 s on 4 vCPUs (AMD EPYC).", "Together these used 36 vCPU-minutes."]}}